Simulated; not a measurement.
{"formula": "Hg2SBrCl", "space_group": "C2/m", "property": "Bader charges", "method": {"name": "r²SCAN+rVV10, with Bader's analysis of the density", "program": "our DFT code", "known_error": "In our tests on over 100 crystals, our DFT code's and VASP's mean charges of an element differed by 0.01 e in the median, and by about 0.3 e at most, in perchlorates, where our DFT code's match a calculation with all the electrons."}, "notes": ["A Bader charge is not an oxidation state: in a salt it's usually smaller, and in an alloy it also counts how the atoms share the space.", "Our own script averages the atoms' charges, and gives any maximum of the density on a bond between two like atoms of a non-metal or metalloid to those atoms.", "The values leave out spin–orbit coupling.", "The remaining notes are on the crystal's structure and ground state.", "The gap in r²SCAN+rVV10 is typically 20 to 30% too narrow, by our tests."], "structure": {"cell": {"a": 12.994, "b": 4.283, "c": 10.886, "beta": 111.67}, "sites": [["Hg", "4i", 0.0719, 0, 0.3776], ["Hg", "4i", 0.3481, 0, 0.1676], ["S", "4i", 0.456, 0, 0.7412], ["Br", "4i", 0.1445, 0, 0.0538], ["Cl", "4i", 0.1677, 0, 0.6264]], "relaxed_in": "r²SCAN+rVV10", "starting_structure": "a calculated one from the Alexandria database"}, "values": {"mean_charges_e": {"Hg": 0.68, "S": -0.4, "Br": -0.37, "Cl": -0.58}, "mean_basin_volumes_Å3": {"Hg": 24.9, "S": 25.7, "Br": 33.7, "Cl": 31.5}}, "ground_state": {"method": "r²SCAN+rVV10", "program": "our DFT code", "energy_above_hull_meV_per_atom": 65, "magnetic_order": "none"}, "run_times": {"this_property": ["Our DFT code, r²SCAN+rVV10 single point with Bader charges (10 atoms, 144 k-points): 11 s on 16 vCPUs (Intel Xeon)."]}}